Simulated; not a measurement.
{"formula": "Ba4PtAg3", "space_group": "Pmm2", "property": "plasma frequency and Fermi velocity", "method": {"name": "r²SCAN", "program": "The DFT code and BoltzTraP2 26.3.1", "known_error": "In our tests on 28 metals, its plasma frequencies missed the measured ones by 13% in the median and were mostly too high, most of all in the magnets Fe and FeSn, at 1.7 and 2.6 times the measured."}, "notes": ["BoltzTraP2 interpolated the bands from 360 irreducible k-points. The sums over the Fermi surface are at 300 K, without spin–orbit coupling. The plasma frequency is Drude's, unscreened. All electrons are taken to have one mean free path λ, which isn't calculated. Correlations that make electrons heavier are left out."], "values": {"plasma_frequency_eV": 3.1, "rms_fermi_velocity_1e5_m_per_s": 4.23, "resistivity_times_mean_free_path_1e-16_ohm_m2": 23.2, "lowest_plasma_frequency_eV": 2.14, "highest_plasma_frequency_eV": 3.62, "resistivity_times_mean_free_path_along_best_axis_1e-16_ohm_m2": 18.1, "resistivity_times_mean_free_path_along_worst_axis_1e-16_ohm_m2": 43.1}, "structure": {"cell": {"a": 4.581, "b": 4.875, "c": 12.309}, "sites": [["Ba", "1a", 0, 0, 0], ["Ba", "1b", 0, 0.5, 0.295], ["Ba", "1c", 0.5, 0, 0.5364], ["Ba", "1d", 0.5, 0.5, 0.7931], ["Pt", "1a", 0, 0, 0.7324], ["Ag", "1b", 0, 0.5, 0.5941], ["Ag", "1c", 0.5, 0, 0.2175], ["Ag", "1d", 0.5, 0.5, 0.0863]], "relaxed_in": "r²SCAN", "starting_structure": "a calculated one from the Alexandria database"}, "ground_state": {"method": "r²SCAN", "program": "dft", "energy_above_hull_meV_per_atom": 34, "magnetic_order": "none"}, "notes_on_the_results": {"notes": ["The plasma frequency is 3.62 eV along b, 3.34 along a and 2.14 along c, with a root mean square of 3.10. On their own k-mesh, these sums have 0.71 states per eV and atom at the Fermi level.", "The resistivity times λ is 18.1 × 10⁻¹⁶ Ω m² along b, 19.8 along a and 43.1 along c, with a harmonic mean of 23.2."]}, "run_times": {"this_property": ["r²SCAN single point with band energies (8 atoms, 168 k-points, bands at 64 k-points): 31 s on 4 vCPUs (AMD EPYC).", "r²SCAN single point with band energies, 4 runs (8 atoms, 168 k-points): from 18 s (bands at 150 k-points) to 29 s (bands at 320 k-points) on 16 vCPUs (AMD EPYC), summing to 97 s.", "BoltzTraP2, band interpolation and Boltzmann transport, 3 runs (8 atoms, 6 bands): from 4 s (64 irreducible k-points) to 4 s (360 irreducible k-points) on 4 vCPUs (AMD EPYC), summing to 12 s.", "Together these used 29 vCPU-minutes."]}}